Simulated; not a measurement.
{"formula": "Ce2RuZn4", "space_group": "P4/nmm", "property": "magnetic ground state among collinear orders", "method": {"name": "r²SCAN", "program": "dft", "known_error": "On compounds of Ce, Yb and the actinides in our tests, it told rightly whether a magnet has a net moment or is an antiferromagnet in 29 of 41, and gave moments to 30 of 43 that have no magnetic order."}, "notes": ["The moments are spins alone, and a site's is that within a sphere whose radius is about 0.4 of its atom's shortest bond.", "A label such as Ce2 counts that element's sites, in the structure's order.", "r²SCAN leaves the 4f electron of trivalent Ce at the Fermi level, which can make an insulator a metal. A partly filled 4f shell has several states in r²SCAN, and a calculation can end in one that is up to 0.1 eV per atom above the lowest.", "r²SCAN can give a metal moments that are too large, or that the real one lacks, and can choose the wrong order.", "The moment on Ce is the spin alone, without the orbital moment, which opposes the spin and is usually larger."], "caution": "Some of these results are doubtful; see the notes after them.", "structure": {"origin_choice": 2, "cell": {"a": 7.143, "c": 5.164}, "sites": [["Ce", "2a", 0.75, 0.25, 0], ["Ce", "2c", 0.25, 0.25, 0.2166], ["Ru", "2b", 0.75, 0.25, 0.5], ["Zn", "8j", 0.0665, 0.0665, 0.7047]], "relaxed_in": "r²SCAN", "starting_structure": "a calculated one from the Materials Project"}, "values": {"magnetic_order": "antiferromagnetic", "kind_of_order_is_decided_in_this_method": false, "net_moment_μB_per_formula_unit": 0.0, "site_moments_μB": {"Ce2": [1.02, -1.02]}, "list_of_orders": [{"order": "the ground state's order (spins opposed in all of the Ce2–Ce2 pairs at 5.16 Å, half at 5.52 Å and half at 7.14 Å)", "energy_meV_per_magnetic_atom": -81}, {"order": "spins opposed in none of the Ce2–Ce2 pairs at 5.16 Å, half at 5.52 Å and half at 7.14 Å", "energy_meV_per_magnetic_atom": -80}, {"order": "spins opposed in all of the Ce2–Ce2 pairs at 5.16 Å, half at 5.52 Å and all at 7.14 Å", "energy_meV_per_magnetic_atom": -12.5}, {"order": "spins opposed in none of the Ce2–Ce2 pairs at 5.16 Å, half at 5.52 Å and all at 7.14 Å", "energy_meV_per_magnetic_atom": -10.5}, {"order": "parallel spins", "energy_meV_per_magnetic_atom": 0}]}, "measured": ["The measured magnetic order of its Ce atoms is antiferromagnetic, with only one of two Ce sites magnetic, down to about 0.08 K, by specific heat and magnetic susceptibility, on a polycrystal (Eyert et al., arXiv:0808.2916, 2008).", "A real order can be non-collinear, or repeat over a longer distance than any of the few arrangements that are calculated."], "ground_state": {"method": "r²SCAN", "program": "dft", "energy_above_hull_meV_per_atom": 0}, "notes_on_the_results": {"notes": ["By their coarse meshes of k-points, the list's energies can be several meV off.", "The magnetic order is undecided, since the states that were compared may fill their orbitals differently. The values are for the one that ends lowest. Spins are opposed in all of the Ce2–Ce2 pairs at 5.16 Å and in half at 5.52 Å. The spins form alternating (101) layers, 4.2 Å apart.", "This is the lowest state found from nine collinear starts. The list's distances and energies, per magnetic atom, are from rougher runs with fewer k-points, on the structure relaxed from parallel spins. With the full k-points, and relaxed only where that promised a gain, this state lies 83 meV per magnetic atom below parallel spins. Relaxing this order promised next to no gain, so its structure is the one to which the parallel start relaxed. The list leaves out further states, from −5.2 up. The atoms that count as magnetic here are half of the Ce.", "In our runs on such 4f spins, the parallel order and the best opposed one mostly lie within a few meV, so a difference this large probably comes from another filling of the 4f orbitals. So the order is in doubt."]}}